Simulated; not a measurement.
{"formula": "Ru3Ir", "space_group": "Pmm2", "property": "orbital make-up of the electronic states", "method": {"name": "r²SCAN, with Löwdin's projections of the states", "program": "our DFT code", "known_error": "In our tests on 61 crystals, our DFT code and VASP agreed within 0.05 eV on a centre and 1 point on a share nine times in ten, but another choice of orbitals often changes a share by 10 to 60% of itself, and typically moves a centre by 0.1 eV, or by 0.3 for an early metal's d and 0.7 for a metal's p."}, "notes": ["Our DFT code projects the states on free atoms' orbitals, made orthogonal by Löwdin's method, and our own script averages over energy, so counts and shares are approximate.", "A shell's centre is the mean energy of the middle 80% of its filled states, over all its element's atoms, and its marks are the means around their 10% and 90% points. Its count includes its share of the bonds, so a formally empty shell has one too.", "Energies are from the Fermi level, and states are counted down to −12 eV. A shell may have gaps between its marks, so its centre is a mean and needn't be a level. Weight in a distant band can pull a mark far out, and the centre too.", "Densities of states are of both spins, and are converged to about 5%, except beside narrow peaks and in dips. Those at the Fermi level are averaged over about 0.1 eV, so beside a steep edge they take in its tail.", "The rest of the states lies in shells that aren't named, such as most elements' outer s, or in no orbital, as between the atoms. Most metals' empty p shells aren't projected on, so their neighbours' counts and shares take in part of that weight.", "These states are calculated without spin–orbit coupling, which would split Ir 5d."], "caution": "The crystal's structure or ground state is in some doubt; see the notes after the results.", "values": {"filled_shells": {"Ru 4d": {"electrons_per_atom": 7.1, "centre_eV": -3.39, "lower_mark_eV": -6.1, "upper_mark_eV": -0.9}, "Ir 5d": {"electrons_per_atom": 7.8, "centre_eV": -4.14, "lower_mark_eV": -6.5, "upper_mark_eV": -1.3}}, "states_at_the_fermi_level_per_eV_per_atom": 0.78, "mean_states_per_eV_per_atom_in_ranges_from_the_fermi_level": {"−1.5 to 0 eV": 0.81, "−0.3 to 0 eV": 0.78, "0 to 0.3 eV": 0.81, "0 to 1.5 eV": 1.3}, "shares_at_the_fermi_level_percent": {"Ru 4d": 76, "Ir 5d": 18, "the rest": 6}, "states_at_the_fermi_level_per_eV_per_atom_of_its_element": {"Ru 4d": 0.79, "Ir 5d": 0.57}}, "structure": {"cell": {"a": 2.711, "b": 4.287, "c": 4.7}, "sites": [["Ru", "1a", 0, 0, 0], ["Ru", "1b", 0, 0.5, 0.3311], ["Ru", "1c", 0.5, 0, 0.4965], ["Ir", "1d", 0.5, 0.5, 0.8314]], "relaxed_in": "r²SCAN", "starting_structure": "a calculated one from the Alexandria database"}, "ground_state": {"method": "r²SCAN", "program": "our DFT code", "energy_above_hull_meV_per_atom": 12, "magnetic_order": "none"}, "notes_on_the_results": {"notes": ["Within 1.5 eV of the Fermi level the density of states, per eV and atom and averaged over about 0.1 eV, is highest (1.84) at +1.30 eV. Within 1.5 eV of the Fermi level it is lowest (0.72) at −0.45 eV.", "The remaining notes are on the crystal's structure and ground state.", "The crystal lies 12 meV per atom above another structure of this formula, one from the Materials Project in space group P6_3/mmc."]}, "run_times": {"this_property": ["Our DFT code, r²SCAN single point with density of states (4 atoms, 832 k-points, 5,040-point k-mesh for the density of states): 98 s on 4 vCPUs (Intel Xeon)."]}}